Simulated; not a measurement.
{"formula": "HgAsO3", "space_group": "P-31m", "property": "orbital make-up of the electronic states", "method": {"name": "r²SCAN, with Löwdin's projections of the states", "program": "our DFT code", "known_error": "In our tests on 61 crystals, our DFT code and VASP agreed within 0.05 eV on a centre and 1 point on a share nine times in ten, but another choice of orbitals often changes a share by 10 to 60% of itself, and typically moves a centre by 0.1 eV, or by 0.3 for an early metal's d and 0.7 for a metal's p."}, "notes": ["Our DFT code projects the states on free atoms' orbitals, made orthogonal by Löwdin's method, and our own script averages over energy, so counts and shares are approximate.", "A shell's centre is the mean energy of the middle 80% of its filled states, over all its element's atoms, and its marks are the means around their 10% and 90% points. Its count includes its share of the bonds, so a formally empty shell has one too.", "What a shell has below the lowest energy that is counted, as in the 2s bands of N, O and F, is left out, so its count can be short.", "Energies are from the valence-band top, and states are counted down to −12 eV, or −17 for Hg 5d and As 4s. A shell may have gaps between its marks, so its centre is a mean and needn't be a level. Weight in a distant band can pull a mark far out, and the centre too.", "The shares of the highest filled and the lowest empty state are means over any states that are degenerate with them. Those within 0.3 eV can differ, since a flatter band nearby can outweigh that state.", "These states are calculated without spin–orbit coupling, which would split Hg 5d.", "The remaining notes are on the crystal's structure and ground state.", "The gap in r²SCAN is typically 20 to 30% too narrow, by our tests."], "caution": "Some of these results are doubtful; see the notes after them.", "structure": {"cell": {"a": 4.861, "c": 7.677}, "sites": [["Hg", "2e", 0, 0, 0.3335], ["As", "2c", "1/3", "2/3", 0], ["O", "6k", 0.3783, 0, 0.1335]], "relaxed_in": "r²SCAN", "starting_structure": "a calculated one from the Materials Project"}, "values": {"filled_shells": {"Hg 5d": {"electrons_per_atom": 9.9, "centre_eV": -4.71, "lower_mark_eV": -6.1, "upper_mark_eV": -3.2}, "As 4s": {"electrons_per_atom": 0.7, "centre_eV": -10.05, "lower_mark_eV": -11.8, "upper_mark_eV": -7.6}, "As 4p": {"electrons_per_atom": 1.2, "centre_eV": -5.87, "lower_mark_eV": -7.4, "upper_mark_eV": -3.6}, "O 2p": {"electrons_per_atom": 5.0, "centre_eV": -3.15, "lower_mark_eV": -7.2, "upper_mark_eV": -1.0}}, "shares_within_0.3_eV_of_the_valence_band_top_percent": {"O 2p": 45, "Hg 5d": 4, "the rest": 51}, "shares_within_0.3_eV_of_the_conduction_band_bottom_percent": {"As 4s": 19, "O 2p": 9, "Hg 5d": 2, "the rest": 69}, "shares_of_the_highest_filled_state_percent": {"O 2p": 43, "Hg 5d": 2, "the rest": 55}, "shares_of_the_lowest_empty_state_percent": {"As 4s": 20, "O 2p": 5, "Hg 5d": 2, "the rest": 72}}, "ground_state": {"method": "r²SCAN", "program": "our DFT code", "energy_above_hull_meV_per_atom": 0, "magnetic_order": "none"}, "notes_on_the_results": {"notes": ["The rest of the states lies in shells that aren't named, such as most elements' outer s, or in no orbital, as between the atoms. At the valence-band top and conduction-band bottom it is so large that the named shells are a poor description. Most metals' empty p shells aren't projected on, so their neighbours' counts and shares take in part of that weight."]}, "run_times": {"this_property": ["Our DFT code, r²SCAN single point with density of states (10 atoms, 144 k-points, 1,352-point k-mesh for the density of states): 11 s on 16 vCPUs (Intel Xeon)."]}}